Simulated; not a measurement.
{"formula": "Sc2Al3", "space_group": "Fdd2", "property": "plasma frequency and Fermi velocity", "method": {"name": "r²SCAN", "program": "The DFT code and BoltzTraP2 26.3.1", "known_error": "In our tests on 28 metals, its plasma frequencies missed the measured ones by 13% in the median and were mostly too high, most of all in the magnets Fe and FeSn, at 1.7 and 2.6 times the measured."}, "notes": ["BoltzTraP2 interpolated the bands from 1272 irreducible k-points. The sums over the Fermi surface are at 300 K, without spin–orbit coupling. The plasma frequency is Drude's, unscreened. All electrons are taken to have one mean free path λ, which isn't calculated. Correlations that make electrons heavier are left out."], "values": {"plasma_frequency_eV": 3.18, "rms_fermi_velocity_1e5_m_per_s": 3.24, "resistivity_times_mean_free_path_1e-16_ohm_m2": 16.5, "lowest_plasma_frequency_eV": 2.63, "highest_plasma_frequency_eV": 3.47, "resistivity_times_mean_free_path_along_best_axis_1e-16_ohm_m2": 14.3, "resistivity_times_mean_free_path_along_worst_axis_1e-16_ohm_m2": 23.6}, "structure": {"cell": {"a": 9.69, "b": 14.088, "c": 5.626}, "sites": [["Sc", "16b", 0.0688, 0.1968, 0], ["Al", "8a", 0, 0, 0.1468], ["Al", "16b", 0.0678, 0.1159, 0.5071]], "relaxed_in": "r²SCAN", "starting_structure": "a calculated one, made by putting other elements into a structure from the Materials Project or the Crystallography Open Database and relaxing it with the learned potential PET-OMat"}, "ground_state": {"method": "r²SCAN", "program": "dft", "energy_above_hull_meV_per_atom": 58, "magnetic_order": "none"}, "notes_on_the_results": {"notes": ["The plasma frequency is 3.47 eV along a, 3.37 along c and 2.63 along b, with a root mean square of 3.18. On their own k-mesh, these sums have 0.71 states per eV and atom at the Fermi level.", "The resistivity times λ is 14.3 × 10⁻¹⁶ Ω m² along c, 14.5 along a and 23.6 along b, with a harmonic mean of 16.5."]}, "run_times": {"this_property": ["r²SCAN single point with band energies, 7 runs (10 atoms, 245 k-points): from 8 s (bands at 79 k-points) to 54 s (bands at 1,272 k-points) on 16 vCPUs (AMD EPYC), summing to 2.5 min.", "BoltzTraP2, band interpolation and Boltzmann transport, 4 runs (10 atoms, 6 bands): from 3 s (79 irreducible k-points) to 9 s (1,272 irreducible k-points) on 4 vCPUs (Intel Xeon), summing to 19 s.", "Together these used 42 vCPU-minutes."]}}